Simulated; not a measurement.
{"formula": "WTe2", "space_group": "Pmn2_1", "property": "relaxed structure and ground state", "method": {"name": "AM05", "program": "VASP 6.6.1", "in_general": "The crystal is relaxed with density functional theory in VASP, a plane-wave PAW code, using AM05, a GGA functional, with spin. DFT starts from a learned potential's guess (PET-MAD or PET-OMat) where that lies near the starting structure, and from the starting structure too where the guess goes far. A few collinear magnetic orders are tried wherever a moment survives, and the relaxation keeps the starting symmetry unless such an order lowers it. All this is at 0 K, for perfectly ordered crystals, without zero-point energy, spin–orbit coupling, a Hubbard U or long-range dispersion forces. VASP gives the energies, forces and stresses, and our own optimiser moves the atoms and the cell, with the stress corrected for the finite cutoff."}, "caution": "Some of these results are doubtful; see the notes after them.", "structure": {"cell": {"a": 3.431, "b": 6.247, "c": 22.837}, "sites": [["W", "2a", 0, -0.004, 0], ["W", "2a", 0, 0.6474, 0.4912], ["Te", "2a", 0, 0.255, 0.4315], ["Te", "2a", 0, 0.2531, 0.9046], ["Te", "2a", 0, 0.6036, 0.0597], ["Te", "2a", 0, 0.9045, 0.5866]], "relaxed_in": "AM05", "starting_structure": "a calculated one from the Materials Project", "before_relaxation": {"space_group": "Pmn2_1", "cell": {"a": 3.519, "b": 6.302, "c": 15.006}, "sites": [["W", "2a", 0, 0.044, 0], ["W", "2a", 0, 0.6004, 0.4856], ["Te", "2a", 0, 0.2042, 0.3955], ["Te", "2a", 0, 0.3027, 0.8545], ["Te", "2a", 0, 0.648, 0.0901], ["Te", "2a", 0, 0.8577, 0.6312]]}}, "values": {"volume_Å3_per_atom": 40.79, "density_g_per_cm3": 5.96, "formation_energy_eV_per_atom": -0.108, "band_gap_eV": 0.0, "magnetic_order": "none"}, "notes_on_the_results": {"notes": ["Relaxed WTe₂: space group Pmn2_1, 12 atoms in the primitive cell, 40.79 Å³ per atom, 5.96 g/cm³", "Neighbours: W1 has 6 Te (2 at 2.69, 1 at 2.71 and 3 at 2.80 Å) and 4 W (2 at 2.82 and 2 at 3.43 Å) [WTe₆ octahedron, angles 76 to 117°]. W2 has 6 Te (2 at 2.69, 1 at 2.71 and 3 at 2.80 Å) and 4 W (2 at 2.82 and 2 at 3.43 Å) [WTe₆ octahedron, angles 76 to 117°]. Te1 has 3 W at 2.80 Å. Te2 has 3 W (2 at 2.69 and 1 at 2.71 Å). Te3 has 3 W at 2.80 Å. Te4 has 3 W (2 at 2.69 and 1 at 2.71 Å).", "The strongest bonds, judged by their lengths, form layers, and the shortest contact between those is Te–Te at 7.58 Å.", "DFT ends in this structure from a learned potential's guess, which lay near the starting structure.", "Formation energy: −0.108 eV per atom, from bcc W (space group Im-3m) and trigonal Te (space group P3_121).", "Magnetism: no moments. No lower state came from starting with parallel spins.", "Band gap (AM05): none, as the valence and conduction bands overlap, by at least 0.22 eV. The density of states at the Fermi level, averaged over about 0.1 eV, is 0.18 per eV per atom."], "on_the_method": {"caveats": ["Its layers, chains or molecules are all but unbound in this functional, so its volume probably depends on where the relaxation stopped."]}}, "run_times": {"this_calculation": ["VASP, AM05 single point, 3 runs (12 atoms, light settings): from 53 s (16 k-points, spin-polarised) to 22 min (48 k-points, spin-polarised) on 16 vCPUs (AMD EPYC), summing to 32 min.", "The learned potential PET-OMat, finite-difference Hessian to precondition DFT's relaxation, 4 runs (12 atoms): 9 to 18 s each on 4 vCPUs (AMD EPYC), summing to 48 s.", "VASP, AM05 relaxation, 4 runs (12 atoms): from 10 min (56 k-points, 10 steps) to 46 min (100 k-points, 4 steps) on 16 vCPUs, summing to 1.9 h.", "VASP, AM05 single point with band energies (12 atoms, 90 k-points, bands at 284 k-points): 9.8 min on 16 vCPUs (AMD EPYC).", "Together these used 41 vCPU-hours."]}}